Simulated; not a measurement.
{"formula": "SnIBr", "space_group": "P3m1", "property": "Mössbauer parameters", "of": {"nucleus": "119Sn"}, "method": {"name": "r²SCAN+rVV10", "program": "dft", "known_error": "In our tests its isomer shifts missed 27 measured ones by 0.12 mm/s on average, and its splittings were typically a quarter off, and too large for tin(II)."}, "notes": ["The parameters are for atoms at rest. Velocities are for the γ ray of 23.87 keV. The splitting has the sign of eQVzz, for the excited level's tabulated quadrupole moment Q of −132 mb (Stone, IAEA, INDC(NDS)-0833, 2021).", "The isomer shift is against CaSnO₃ or SnO₂, from the density at the nucleus by a straight line that is fitted to the measured shifts of 27 sites. How well it ranks similar crystals hasn't been tested.", "Spin–orbit coupling is left out, which can move the gradients at and beside Sn and I. In our tests it moved some heavy elements' by next to nothing, and Bi's in Bi₂Se₃ by over half.", "The remaining notes are on the crystal's structure and ground state.", "The gap of a halide in r²SCAN+rVV10 is typically 25 to 35% too narrow, by our tests.", "With spin–orbit coupling a gap in r²SCAN+rVV10 is usually too narrow, so it needn't be nearer the real one than the gap without."], "caution": "The crystal's structure or ground state is in some doubt; see the notes after the results.", "values": {"sites": {"Sn": {"isomer_shift_mm_per_s": 4.15, "quadrupole_splitting_mm_per_s": -0.08, "Vzz_1e21_V_per_m2": 0.94, "asymmetry": 0, "Vzz_axis": "along c"}}}, "structure": {"cell": {"a": 4.391, "c": 6.656}, "sites": [["Sn", "1a", 0, 0, 0], ["I", "1b", "1/3", "2/3", 0.2864], ["Br", "1c", "2/3", "1/3", 0.7575]], "relaxed_in": "r²SCAN+rVV10", "starting_structure": "a calculated one from the Alexandria database"}, "ground_state": {"method": "r²SCAN+rVV10", "program": "dft", "energy_above_hull_meV_per_atom": 38, "magnetic_order": "none"}, "notes_on_the_results": {"notes": ["By Löwdin's projections, Sn's valence shell holds 1.98 s and 1.56 p electrons, of which the p orbital along the axis of Vzz holds 0.51 electrons, and the two across it 0.52 each on average. These counts move charge from anions to cations, so they compare only between sites with like neighbours, and to about 0.03 electron. In our tests an imbalance of under 0.2 electron followed the gradient poorly. In a few test crystals an s electron was worth about +3.6 mm/s of shift, and a p electron −0.4.", "The remaining notes are on the crystal's structure and ground state.", "The crystal lies 38 meV per atom above another structure of this formula, one from the Materials Project in space group Pnma."]}, "run_times": {"this_property": ["r²SCAN+rVV10 single point with electric field gradients (3 atoms, 450 k-points): 12 s on 4 vCPUs (Intel Xeon).", "r²SCAN+rVV10 single point (3 atoms, 450 k-points): 13 s on 4 vCPUs (Intel Xeon).", "Together these used 1.7 vCPU-minutes."]}}